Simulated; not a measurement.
{"material": "amorphous SiO₂/largely crystalline HfO₂ with an oxide layer of 75% Ca and 25% Ti", "family": "dipole layers between amorphous silica and largely crystalline hafnia", "design": {"dopant": "Ti", "codopant": "Ca", "share": 75}, "added_cations_1e14_per_cm2": {"Ca": 5.44, "Ti": 1.81}, "method": "Learned potentials made this structure. NEP89 quenched the two films, and PET-MAD relaxed them, and then, with every mass set to 25 u, melted the middle of the stack at 5000 K, held it at 3200 K for 4.5 ps, cooled it to 1400 K in 9 ps and then to 100 K, and relaxed it. r²SCAN at 500 eV (PAW, Γ point, dipole correction) then relaxed it for up to 12 steps, towards 0.12 eV/Å. Atoms tagged 0 stayed where the potentials put them, and those tagged 2 moved as one body. The undoped stacks' and crystalline oxides' values were calculated beforehand in the DFT code, with the same PAW files. A threshold shift is the vacuum step of a blank, which is the same stack with a layer of HfO₂, less this stack's.", "check_against_measurements": "This method missed its check: for six elements, differences between mean shifts were 0.32 V off, where 0.25 was allowed and predicting no change gives 0.44. That supports a large change's direction, and not its size. The other quantities are unchecked. No measured shift was compared for Ca. Measured with Ti alone, in other stacks: about +0.25 V for 1 nm of its oxide (Maeng et al., Applied Physics Letters 96, 082905, 2010).", "limits": "There is no silicon channel, gate metal or fixed charge, and the layer was put at the interface by hand. The potentials have no explicit long-range electrostatics. PET-MAD's energies favour large dipoles more than r²SCAN's do, so it probably exaggerates differences between layers. The slab's free faces can set its gap. The melt's height is fixed by an assumed volume for each oxide, which the added thickness mostly repeats.", "note": "This is one small glass. Its step scatters from glass to glass by 0.6 to 1.2 V, depending on the layer, so only the mean of many is a prediction. A state's shares are as the DFT code divides it among the atoms, and another division would give other shares.", "zero_of_the_shifts": "The blank only adds HfO₂ to HfO₂, which should shift nothing, yet its vacuum step lies 0.26 ± 0.05 V from that of the stack with no layer, for an unknown cause. So the zero of these shifts is unsure by about that much, and those from the blank were mostly more negative than the measured ones.", "threshold_shift_of_all_cells_V": {"mean": -0.563, "standard_error": 0.072, "cells": 128, "mean_from_the_stack_with_no_layer": -0.298}, "r2SCAN": {"vacuum_step_hafnia_less_silica_eV": -0.62, "slab_gap_eV": 3.401, "highest_filled_state_shares": {"Si": 0.0, "O": 0.93, "Hf": 0.04, "Ti": 0.0, "Ca": 0.03}, "lowest_empty_state_shares": {"Si": 0.01, "O": 0.22, "Hf": 0.04, "Ti": 0.72, "Ca": 0.01}, "threshold_shift_V": -1.221, "largest_force_left_eV_per_angstrom": 0.092, "dopants": {"Ca": {"effective_coordination_number": 4.75, "oxygen_bond_angstrom": 2.341, "share_of_its_oxygens_on_Si": 0.52, "share_of_its_oxygens_on_Hf": 0.43}, "Ti": {"effective_coordination_number": 4.22, "oxygen_bond_angstrom": 1.859, "share_of_its_oxygens_on_Si": 0.22, "share_of_its_oxygens_on_Hf": 0.56}}, "Si_O_Si_bridges": 44, "oxygens_on_one_Si": 8, "O_O_bonds": 0}, "structure_from_the_learned_potentials": {"cell_angstrom": [10.5, 10.5, 29.0], "elements": "Si O O O O Si Si O O O Si O Si O O Si Si O Si Si O O O O O O O Si O O Si O O O O O O O Si O Si Si O O Si O Si O O O O Si O O O O Si O O O Si O O Si O O Si O O Si Si Si O O O O Hf O O Hf Hf O O O O O Hf O O O O O Hf O O O Hf O O O O O O Hf O O Hf Hf Hf O O O O O Hf O O Hf Hf Hf O O Hf O O Hf O O O O Hf Hf O O Hf O Hf O Hf Hf O Hf Hf O O O Ti O O Ca Ca O O O Ca Ca Ti Ca O O Ca O", "tags": "111110100100100011010101010011010011110010011010100100100001111001011011112111211211121112121122212211112122121221111112222221212122112222122222111111111111111111", "positions_angstrom": [[6.3, 3.237, 14.813], [8.805, 7.08, 13.766], [1.835, 8.355, 11.347], [7.427, 9.658, 12.259], [7.216, 2.712, 13.542], [1.683, 9.349, 6.076], [9.093, 7.007, 9.724], [3.358, 4.165, 8.671], [4.925, 0.256, 5.833], [8.28, 8.356, 10.111], [9.61, 0.079, 6.26], [5.833, 0.377, 8.3], [3.796, 2.748, 13.662], [0.012, 7.313, 8.952], [5.95, 8.423, 5.504], [5.747, 9.278, 8.57], [7.805, 2.183, 10.156], [2.487, 3.535, 12.983], [7.364, 8.308, 6.348], [4.732, 2.497, 11.002], [2.105, 6.207, 7.919], [9.73, 3.569, 13.277], [8.967, 1.576, 6.082], [9.178, 0.631, 13.725], [4.511, 8.769, 7.625], [5.751, 9.007, 10.157], [7.072, 8.589, 7.931], [4.584, 9.181, 6.03], [8.54, 0.996, 10.961], [1.779, 0.248, 12.608], [1.116, 0.447, 8.381], [4.322, 4.081, 11.286], [8.209, 4.13, 6.772], [3.106, 8.949, 5.353], [7.583, 5.051, 12.942], [2.963, 6.065, 12.46], [6.171, 2.208, 10.361], [4.54, 1.854, 12.501], [8.014, 2.541, 7.004], [8.266, 6.064, 8.672], [8.187, 6.476, 12.445], [0.682, 6.831, 7.547], [0.907, 7.991, 6.469], [10.07, 9.587, 11.796], [7.013, 8.599, 11.105], [1.533, 2.036, 8.366], [8.83, 0.029, 12.27], [8.243, 2.182, 8.576], [1.827, 4.798, 10.508], [2.145, 10.183, 7.388], [6.48, 2.259, 6.596], [1.137, 9.85, 11.436], [10.131, 0.107, 7.818], [10.202, 5.732, 6.891], [4.858, 3.908, 14.243], [7.892, 6.78, 6.179], [8.597, 5.654, 7.123], [3.987, 2.076, 7.406], [8.492, 9.428, 5.94], [9.218, 6.277, 11.18], [2.829, 4.598, 11.775], [3.485, 6.701, 10.042], [8.255, 3.481, 11.015], [5.31, 1.259, 7.037], [0.48, 10.253, 5.382], [3.586, 1.937, 10.011], [3.064, 2.584, 8.604], [1.23, 10.458, 9.916], [6.8, 7.197, 11.911], [2.675, 5.5, 9.239], [3.166, 7.46, 11.492], [8.281, 3.606, 12.634], [0.367, 6.57, 15.746], [3.744, 10.178, 16.258], [1.988, 9.284, 21.834], [8.957, 8.157, 17.858], [7.218, 9.366, 18.127], [2.233, 7.808, 17.759], [8.986, 9.284, 21.832], [3.774, 9.321, 18.313], [1.955, 6.599, 19.492], [3.738, 8.957, 23.646], [2.008, 4.998, 18.044], [0.422, 2.611, 19.199], [0.171, 0.216, 20.007], [1.984, 1.311, 21.632], [0.09, 4.069, 17.825], [0.194, 5.405, 19.928], [3.71, 5.388, 20.007], [5.487, 4.032, 21.832], [3.744, 2.716, 19.921], [8.988, 4.036, 21.836], [5.503, 6.832, 19.502], [5.376, 0.334, 17.978], [3.737, 1.265, 23.586], [0.236, 6.517, 23.597], [3.739, 10.396, 22.116], [2.995, 2.256, 17.56], [7.237, 6.516, 23.592], [1.988, 4.035, 21.831], [0.301, 7.904, 19.6], [7.233, 0.194, 19.876], [3.818, 0.13, 19.98], [5.54, 1.584, 19.583], [0.24, 3.706, 23.645], [3.038, 7.784, 14.873], [5.487, 7.811, 23.222], [0.236, 10.398, 22.117], [7.184, 4.142, 18.194], [7.236, 3.706, 23.647], [5.477, 2.89, 17.906], [0.236, 8.959, 23.645], [8.985, 1.312, 21.635], [0.535, 9.28, 16.194], [3.815, 4.074, 18.43], [5.398, 5.397, 18.03], [7.221, 2.75, 19.771], [8.984, 1.581, 19.482], [9.001, 6.749, 19.442], [8.986, 7.812, 23.223], [8.988, 6.563, 21.638], [3.738, 6.515, 23.594], [5.486, 2.56, 23.222], [5.485, 1.311, 21.636], [0.237, 1.265, 23.589], [2.078, 1.439, 19.509], [7.235, 8.957, 23.647], [3.701, 7.874, 19.764], [5.485, 6.559, 21.639], [7.41, 9.686, 16.189], [8.987, 2.56, 23.221], [1.986, 7.813, 23.226], [8.951, 5.378, 17.84], [7.267, 5.386, 19.889], [0.238, 5.15, 22.123], [5.488, 9.282, 21.83], [3.738, 5.149, 22.121], [7.238, 1.264, 23.593], [0.154, 9.438, 18.277], [7.238, 5.147, 22.12], [1.986, 6.563, 21.641], [1.987, 2.56, 23.218], [7.238, 10.398, 22.119], [3.737, 3.706, 23.646], [1.964, 10.389, 18.263], [3.217, 1.789, 14.789], [1.616, 7.765, 15.995], [8.744, 2.825, 17.827], [5.853, 1.821, 15.482], [0.688, 2.039, 14.04], [3.44, 9.883, 13.899], [7.266, 7.889, 19.694], [7.14, 4.15, 15.836], [4.253, 8.228, 12.37], [4.651, 6.612, 13.939], [9.374, 5.063, 15.019], [4.297, 1.336, 16.544], [8.21, 1.194, 15.841], [9.059, 0.232, 17.984], [5.481, 8.223, 17.934], [9.075, 8.431, 15.446], [0.179, 3.417, 16.008]]}, "structure_after_r2SCAN": {"cell_angstrom": [10.5, 10.5, 29.0], "elements": "Si O O O O Si Si O O O Si O Si O O Si Si O Si Si O O O O O O O Si O O Si O O O O O O O Si O Si Si O O Si O Si O O O O Si O O O O Si O O O Si O O Si O O Si O O Si Si Si O O O O Hf O O Hf Hf O O O O O Hf O O O O O Hf O O O Hf O O O O O O Hf O O Hf Hf Hf O O O O O Hf O O Hf Hf Hf O O Hf O O Hf O O O O Hf Hf O O Hf O Hf O Hf Hf O Hf Hf O O O Ti O O Ca Ca O O O Ca Ca Ti Ca O O Ca O", "tags": "111110100100100011010101010011010011110010011010100100100001111001011011112111211211121112121122212211112122121221111112222221212122112222122222111111111111111111", "positions_angstrom": [[6.485, 3.007, 14.596], [8.845, 6.925, 13.76], [1.859, 8.278, 11.334], [7.478, 9.683, 12.233], [7.302, 2.595, 13.234], [1.683, 9.349, 6.076], [9.1, 7.004, 9.713], [3.358, 4.165, 8.671], [4.925, 0.256, 5.833], [8.292, 8.349, 10.098], [9.61, 0.079, 6.26], [5.833, 0.377, 8.3], [3.908, 2.668, 13.615], [0.012, 7.313, 8.952], [5.95, 8.423, 5.504], [5.747, 9.278, 8.57], [7.87, 2.181, 10.144], [2.619, 3.512, 12.963], [7.364, 8.308, 6.348], [4.797, 2.464, 10.956], [2.105, 6.207, 7.919], [9.802, 3.571, 13.171], [8.967, 1.576, 6.082], [9.322, 0.569, 13.676], [4.511, 8.769, 7.625], [5.789, 9.024, 10.151], [7.072, 8.589, 7.931], [4.584, 9.181, 6.03], [8.641, 1.011, 10.946], [1.82, 0.192, 12.54], [1.116, 0.447, 8.381], [4.42, 4.052, 11.239], [8.209, 4.13, 6.772], [3.106, 8.949, 5.353], [7.558, 4.991, 12.8], [3.146, 6.058, 12.41], [6.247, 2.195, 10.349], [4.588, 1.772, 12.419], [8.014, 2.541, 7.004], [8.266, 6.064, 8.672], [8.226, 6.416, 12.413], [0.682, 6.831, 7.547], [0.907, 7.991, 6.469], [10.101, 9.511, 11.748], [7.042, 8.614, 11.1], [1.533, 2.036, 8.366], [8.904, 0.013, 12.225], [8.243, 2.182, 8.576], [1.885, 4.805, 10.545], [2.145, 10.183, 7.388], [6.48, 2.259, 6.596], [1.17, 9.778, 11.396], [10.131, 0.107, 7.818], [10.202, 5.732, 6.891], [5.031, 3.75, 14.19], [7.892, 6.78, 6.179], [8.597, 5.654, 7.123], [3.987, 2.076, 7.406], [8.492, 9.428, 5.94], [9.254, 6.269, 11.153], [2.95, 4.587, 11.766], [3.534, 6.694, 9.977], [8.397, 3.515, 10.873], [5.31, 1.259, 7.037], [0.48, 10.253, 5.382], [3.628, 1.921, 9.981], [3.064, 2.584, 8.604], [1.258, 10.406, 9.889], [6.851, 7.218, 11.937], [2.675, 5.5, 9.239], [3.236, 7.444, 11.429], [8.372, 3.6, 12.496], [0.691, 6.45, 15.382], [4.026, 9.954, 16.037], [2.315, 8.983, 21.558], [9.283, 7.901, 17.576], [7.533, 9.08, 17.87], [2.55, 7.54, 17.496], [9.314, 8.983, 21.556], [4.096, 9.044, 18.053], [2.287, 6.331, 19.216], [4.065, 8.656, 23.371], [2.336, 4.727, 17.791], [0.738, 2.311, 18.977], [0.466, -0.088, 19.737], [2.311, 1.01, 21.356], [0.408, 3.809, 17.653], [0.503, 5.109, 19.629], [4.043, 5.115, 19.737], [5.814, 3.731, 21.557], [4.08, 2.45, 19.691], [9.315, 3.734, 21.56], [5.823, 6.545, 19.24], [5.693, 0.055, 17.721], [4.064, 0.964, 23.311], [0.563, 6.216, 23.321], [4.066, 10.095, 21.84], [3.272, 1.98, 17.387], [7.565, 6.214, 23.316], [2.316, 3.734, 21.555], [0.624, 7.612, 19.328], [7.564, -0.1, 19.602], [4.158, -0.151, 19.713], [5.852, 1.297, 19.328], [0.567, 3.405, 23.37], [3.372, 7.702, 14.63], [5.814, 7.51, 22.947], [0.563, 10.097, 21.841], [7.494, 3.854, 17.954], [7.563, 3.405, 23.372], [5.775, 2.593, 17.629], [0.564, 8.658, 23.37], [9.312, 1.011, 21.36], [0.911, 9.126, 15.952], [4.131, 3.798, 18.187], [5.723, 5.108, 17.778], [7.526, 2.461, 19.51], [9.307, 1.283, 19.231], [9.32, 6.48, 19.164], [9.314, 7.511, 22.947], [9.316, 6.262, 21.362], [4.066, 6.214, 23.319], [5.814, 2.259, 22.946], [5.812, 1.01, 21.36], [0.564, 0.964, 23.313], [2.411, 1.164, 19.255], [7.562, 8.656, 23.371], [4.019, 7.594, 19.502], [5.812, 6.258, 21.363], [7.664, 9.468, 15.953], [9.314, 2.259, 22.946], [2.313, 7.512, 22.95], [9.258, 5.117, 17.552], [7.599, 5.101, 19.622], [0.565, 4.849, 21.847], [5.815, 8.981, 21.554], [4.065, 4.848, 21.845], [7.565, 0.963, 23.317], [0.474, 9.17, 18.022], [7.565, 4.846, 21.845], [2.313, 6.262, 21.366], [2.314, 2.259, 22.942], [7.566, 10.097, 21.843], [4.064, 3.405, 23.37], [2.291, 10.094, 18.05], [3.345, 1.662, 14.699], [1.952, 7.597, 15.724], [9.074, 2.559, 17.602], [6.05, 1.553, 15.18], [0.808, 2.01, 13.91], [3.569, 9.858, 13.732], [7.592, 7.6, 19.43], [7.43, 3.788, 15.637], [4.359, 8.271, 12.181], [5.032, 6.674, 13.67], [9.584, 4.972, 14.993], [4.577, 1.1, 16.342], [8.38, 1.048, 15.751], [9.383, -0.028, 17.697], [5.801, 7.936, 17.685], [9.435, 8.447, 15.147], [0.485, 3.288, 15.802]]}, "run_times": ["melt and quench of 2 cells with the learned potential PET-MAD, 64 runs (162 atoms): 3,599 to 6,695 s each on 4 vCPUs (AMD EPYC, Intel Xeon).", "r²SCAN relaxation, 128 runs (162 atoms): 122 to 796 s each on 16 vCPUs (AMD EPYC, Intel Xeon).", "HSE06 single point, 4 runs (162 atoms): 448 to 781 s each on 16 vCPUs (AMD EPYC, Intel Xeon)."]}